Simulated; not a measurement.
{"formula": "LaSc(BO3)2", "space_group": "R-3", "property": "point defect", "of": {"defect": "O vacancy"}, "method": {"name": "r²SCAN supercell at one k-point, searched from several starting structures in PBEsol, corrected for its size, and set against HSE06's band edges", "program": "VASP 6.6.1, with our DFT code for the band edges and the permittivity, and pydefect 0.10.1 for the correction", "known_error": "Seven anion vacancies' levels were 0.6 eV from measured ones on average; formation energies were 0.5 eV off for Schottky and Frenkel pairs, nearly all in halides, and a like calculation of neutral oxygen vacancies was 0.8 eV off."}, "notes": ["Charges from +2 to −4 were calculated, in a supercell of 80 atoms whose images lie 10.0 Å apart. There, at one mean-value k-point, away from Γ, VASP relaxed 14 defect structures with PBEsol, and then, with r²SCAN, the best at each charge that the defect held. A relaxation stops, often at its first step in the second functional, once it is predicted to gain under 4 meV more in the first or 8 meV in the second, and that gain is counted. One that runs out of steps may have up to 50 meV left. The size correction (after Kumagai and Oba) uses a static permittivity of 14.9 to 18.1 by axis.", "Only the nearest neighbours are listed, so longer bonds may be left out.", "The remaining notes are on the crystal's structure and ground state.", "The gap in r²SCAN is typically 20 to 30% too narrow, by our tests."], "caution": "Some of these results are doubtful; see the notes after them.", "values": {"stable_charges": null, "transition_levels": null, "formation_energy_with_fermi_level_at_valence_band_top_eV": null, "formation_energy_with_fermi_level_in_mid_gap_eV": null}, "structure": {"cell": {"a": 4.978, "c": 16.524}, "sites": [["La", "3a", 0, 0, 0], ["Sc", "3b", 0, 0, 0.5], ["B", "6c", 0, 0, 0.2413], ["O", "18f", 0.0379, 0.4145, 0.9101]], "relaxed_in": "r²SCAN", "starting_structure": "a calculated one, made by putting other elements into a structure from the Materials Project or the Crystallography Open Database and relaxing it with the learned potential PET-OMat"}, "ground_state": {"method": "r²SCAN", "program": "our DFT code", "energy_above_hull_meV_per_atom": 16, "magnetic_order": "none"}, "notes_on_the_results": {"notes": ["The band edges are HSE06's, by our DFT code, 6.7 eV apart. Aligned by the mean electrostatic potential, HSE06's valence-band top lies 0.79 eV below r²SCAN's, and its conduction-band bottom 0.57 eV above r²SCAN's, whose gap is 5.30 eV with the supercell's settings. Unless it is said below, a deep level stays put while those edges move, so its depth changes by that edge's shift.", "The defect's levels aren't settled, since the perfect crystal itself gains by the distortion that the defect sets off.", "What follows is what came out all the same, and none of it is settled. Started from the distortion around one of the defect's states, the perfect supercell falls by 0.16 eV in PBEsol, and each state's energy may hold a gain of that kind. As the Fermi level rises through the gap, the defect's charge goes from +2 to 0, then −1, then −2, then −4. (+2/0) lies 4.13 eV above the valence-band top and 2.53 eV below the conduction-band bottom. It takes more than one electron at once (negative U), and there the charge +1 lies 0.63 eV higher. (0/−1) lies 5.35 eV above the valence-band top and 1.31 eV below the conduction-band bottom. (−1/−2) lies 5.43 eV above the valence-band top and 1.23 eV below the conduction-band bottom. (−2/−4) lies 5.91 eV above the valence-band top and 0.74 eV below the conduction-band bottom. It takes more than one electron at once (negative U), and there the charge −3 lies 0.13 eV higher.", "At a charge of +2, one B atom nearby moves 1.1 Å away from the site, and then has 3 O at 1.34 to 1.47 Å. At a charge of 0, its nearest B (at first 1.38 Å away) moves about 0.05 Å inwards. At a charge of −1, with one unpaired electron and 70% of the atoms' spin on one Sc, one B and two La, its nearest B (at first 1.38 Å away) moves about 0.15 Å inwards. At a charge of −2, its nearest B (at first 1.38 Å away) moves about 0.15 Å inwards. At a charge of −4, its nearest B (at first 1.38 Å away) moves about 0.05 Å inwards.", "Formation energy, not settled: 0.28 eV with the Fermi level in mid-gap (−6.38 eV at the valence-band top and −2.16 eV at the conduction-band bottom), under the conditions of growth that favour the defect most, with a chemical potential, counted from the element at 0 K, of −4.39 eV for O, in equilibrium with solid LaBO₃ from the Materials Project, solid LaSc₃(BO₃)₄ from the Materials Project, solid LaB₆ from the Materials Project and solid Sc₂O₃ from the Materials Project. Under the conditions that favour it least, it costs 3.29 eV more. Where the energy is below zero, the defect would form until it had moved the Fermi level. These energies put the crystal 16 meV per atom above its competing phases of other formulas, which is within the functional's error, so it is taken as level with them, which narrows the chemical potentials' range or fixes them.", "At a charge of −1 the defect can capture a hole from the valence-band top, which frees 5.35 eV. Its luminescence isn't settled, since its levels aren't, so these numbers are only for information. The atoms then move, by 3.2 amu^½ Å in mass-weighted distance, and give 0.99 eV to phonons, so the emission peaks at 4.35 eV. Of that relaxation, 0.42 eV is the correction for the cell's size, mostly for the ions' polarisation beyond it. The motion and its forces are only those within the cell. By the forces that set off that motion, the phonons' mean energy is 75 meV, and so the Huang–Rhys factor is 13. That makes the band 0.64 eV wide at half its height in the cold, and 0.68 eV at 300 K. The two states' parabolas cross 4.8 eV up, which is the classical barrier to capture without light. Any error in HSE06's gap passes into these energies.", "Much of the conduction-band bottom lies on La, whose 4f levels r²SCAN misplaces, so the defect's levels are less sure than usual. At a charge of −4 the defect has more electrons than its kind usually holds. The extra electrons may be trapped on the host's atoms beside it, and no run shows whether they would be lower if trapped far away."]}, "run_times": {"this_property": ["Our DFT code, r²SCAN single point (10 atoms, 81 k-points): 7 s on 4 vCPUs (Intel Xeon Platinum 8124M).", "Our DFT code, HSE06 single point with band energies (10 atoms, 50 k-points, bands at 2 k-points): 21 s on 16 vCPUs (AMD EPYC).", "Our DFT code, r²SCAN single point with band energies (10 atoms, 196 k-points, bands at 4 k-points): 10 s on 4 vCPUs (Intel Xeon Platinum 8375C).", "Our DFT code, r²SCAN DFPT Γ-point phonons, permittivity and Born charges with their ground state (10 atoms, 81 k-points, further k-points of its own for the field's response): 21 s on 4 vCPUs (AMD EPYC 9R45).", "pydefect, finite-size charge corrections, 20 runs: 2 to 4 s each on 4 vCPUs, summing to 43 s.", "Its runs, timed or not, include those on the perfect crystal, and any on an element, but not those behind its hull of competing phases."]}}